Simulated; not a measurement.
{"formula": "ScRu3Sn2", "space_group": "P-3m1", "property": "Mössbauer parameters", "of": {"nucleus": "119Sn"}, "method": {"name": "r²SCAN", "program": "dft", "known_error": "In our tests its isomer shifts missed 27 measured ones by 0.12 mm/s on average, and its splittings were typically a quarter off, and too large for tin(II)."}, "notes": ["The parameters are for atoms at rest. Velocities are for the γ ray of 23.87 keV. The splitting has the sign of eQVzz, for the excited level's tabulated quadrupole moment Q of −132 mb (Stone, IAEA, INDC(NDS)-0833, 2021). A site's number counts its element's sites in the structure's order.", "The isomer shift is against CaSnO₃ or SnO₂, from the density at the nucleus by a straight line that is fitted to the measured shifts of 27 sites. How well it ranks similar crystals hasn't been tested.", "Spin–orbit coupling is left out, which can move the gradients at and beside Sn. In our tests it moved some heavy elements' by next to nothing, and Bi's in Bi₂Se₃ by over half."], "values": {"sites": {"Sn1": {"isomer_shift_mm_per_s": 1.25, "quadrupole_splitting_mm_per_s": -0.17, "Vzz_1e21_V_per_m2": 2.08, "asymmetry": 0, "Vzz_axis": "along c (towards a neighbouring Ru)"}, "Sn2": {"isomer_shift_mm_per_s": 1.26, "quadrupole_splitting_mm_per_s": 0.22, "Vzz_1e21_V_per_m2": -2.69, "asymmetry": 0, "Vzz_axis": "along c (towards a neighbouring Ru)"}, "Sn3": {"isomer_shift_mm_per_s": 1.26, "quadrupole_splitting_mm_per_s": -0.08, "Vzz_1e21_V_per_m2": 0.97, "asymmetry": 0, "Vzz_axis": "along c (towards a neighbouring Ru)"}}, "mean_isomer_shift_mm_per_s": 1.25}, "structure": {"cell": {"a": 4.516, "c": 11.037}, "sites": [["Sc", "2d", "1/3", "2/3", 0.1666], ["Ru", "2c", 0, 0, 0.256], ["Ru", "2d", "1/3", "2/3", 0.4233], ["Ru", "2d", "1/3", "2/3", 0.9183], ["Sn", "1a", 0, 0, 0], ["Sn", "1b", 0, 0, 0.5], ["Sn", "2d", "1/3", "2/3", 0.6755]], "relaxed_in": "r²SCAN", "starting_structure": "a guess, made by putting other elements into another crystal's structure, and relaxing or resizing it with learned potentials"}, "ground_state": {"method": "r²SCAN", "program": "dft", "energy_above_hull_meV_per_atom": 0, "magnetic_order": "none"}, "notes_on_the_results": {"notes": ["By Löwdin's projections, Sn1's valence shell holds 1.25 s and 2.84 p electrons, of which the p orbital along the axis of Vzz holds 0.95 electrons, and the two across it 0.95 each on average; Sn2's valence shell holds 1.20 s and 2.64 p electrons, of which the p orbital along the axis of Vzz holds 0.89 electrons, and the two across it 0.88 each on average; Sn3's valence shell holds 1.22 s and 2.72 p electrons, of which the p orbital along the axis of Vzz holds 0.89 electrons, and the two across it 0.92 each on average. These counts move charge from anions to cations, so they compare only between sites with like neighbours, and to about 0.03 electron. In our tests an imbalance of under 0.2 electron followed the gradient poorly. In a few test crystals an s electron was worth about +3.6 mm/s of shift, and a p electron −0.4."]}, "run_times": {"this_property": ["r²SCAN single point with electric field gradients (12 atoms, 1,125 k-points): 13 s on 16 vCPUs (AMD EPYC).", "r²SCAN single point with electric field gradients (12 atoms, 605 k-points): 25 s on 4 vCPUs (AMD EPYC).", "r²SCAN single point (12 atoms, 605 k-points): 40 s on 4 vCPUs (AMD EPYC).", "Together these used 7.8 vCPU-minutes."]}}